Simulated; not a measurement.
{"formula": "Mg3Ag4", "space_group": "I4/mmm", "property": "optical response and colour of a metal", "method": {"name": "r²SCAN", "program": "dft", "known_error": "In our tests on 21 metals, its reflectance near 633 nm missed the measured one by 4 percentage points in the median, but by 19 to 28 in copper, TiN and AuAl₂, and in an earlier test by 38 in VN."}, "notes": ["The spectrum is that of independent particles, without local fields or spin–orbit coupling. The free electrons' damping isn't calculated, but taken as 0.1 eV. The transitions between bands are smeared by 0.1 eV, and their lifetimes, which would smooth peaks and dips, are left out.", "A reflectance is a flat surface's at normal incidence, and the colour is that of its mirror reflection in daylight. They and ε are means over polarisations. The film is free-standing and has that mean ε, and the sunlight is AM1.5G. The sphere is far smaller than the wavelength, and a value for a range is a mean over photon energy. The dip is the lowest clear local minimum from 390 to 750 nm, and its place is only rough.", "r²SCAN puts the filled d bands of Ag too high, so any transitions from them begin too low, in a true metal by some tenths of an eV.", "The lowest plasmon is taken as the first energy at which ε₁ rises through zero with an ε₂ under 2, or under 5 if that zero is sharp. The strongest peak of energy loss can lie far higher."], "structure": {"cell": {"a": 3.315, "c": 22.775}, "sites": [["Mg", "2a", 0, 0, 0], ["Mg", "4e", 0, 0, 0.1445], ["Ag", "4e", 0, 0, 0.2857], ["Ag", "4e", 0, 0, 0.4276]], "relaxed_in": "r²SCAN", "starting_structure": "a calculated one from the Alexandria database"}, "values": {"unscreened_plasma_energy_of_free_electrons_eV": 8.05, "polarisation_of_plasmon_and_onset": "none, as they are those of the mean ε", "lowest_plasmon_eV": 7.75, "interband_onset_eV": null, "reflectance_percent": {"450 nm": 81, "550 nm": 74, "633 nm": 73, "650 nm": 73}, "permittivity_at_633_nm": {"ε1": -14, "ε2": 13}, "dip_in_reflectance": {"wavelength_nm": 610, "reflectance_percent": 72}, "interband_ε2": {"0.5 eV": 78, "0.75 eV": 24, "1 eV": 9.8, "1.25 eV": 5.5, "1.5 eV": 4.2, "2 eV": 12, "3 eV": 3.0, "5 eV": 2.6}, "plasmonic_quality_−ε1/ε2_at_633_nm": 1.1, "colour_CIELAB": {"L*": 89, "a*": 1, "b*": -5, "C*": 5}, "sunlight_absorbed_by_an_opaque_piece_percent": 16, "daylight_through_a_10_nm_film_percent": 28, "width_of_hyperbolic_range_eV": 0.0, "absorption_of_a_small_sphere_in_water_um2_per_um3": {"400 to 700 nm": 16, "700 to 1350 nm": 1.9}, "mean_interband_ε2_from_800_to_2500_nm": 17}, "ground_state": {"method": "r²SCAN", "program": "dft", "energy_above_hull_meV_per_atom": 9, "magnetic_order": "none"}, "notes_on_the_results": {"notes": ["The free electrons' plasma energy is 8.05 eV (8.0 across c and 8.1 along c). With the transitions between bands, the lowest plasmon lies at 7.75 eV, where the mean ε₁ rises through zero and ε₂, with the free electrons' part, is 1.3. By axis, the lowest plasmons are: 7.74 eV across c and 7.77 eV along c.", "Up to 8 eV, the mean ε₂ of the transitions between bands has a local peak of 12 at 2.0 eV. It is already over 1 at 0.3 eV, the lowest energy that is looked at, so no onset is given. A clear window, in which it stays under 1 just above the plasmon, is looked for only where the plasmon lies under 5 eV.", "At 633 nm, depending on the polarisation, it reflects 75% across c and 69% along c, a contrast of 5 points by the unrounded values.", "Between 0.5 and 5 eV, a small sphere of it in water absorbs with its most prominent peak at 4.83 eV, where its cross-section for each volume is 159 μm² per μm³ and ε is −2.5 + 2.8i for the polarisation that absorbs most. The sphere's plasmon needs ε₁ near −3.5 and a small ε₂."]}, "run_times": {"this_property": ["r²SCAN single point with independent-particle optics (7 atoms, 484 k-points, 38 empty bands): 11 min on 4 vCPUs (AMD EPYC)."]}}